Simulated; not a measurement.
{"formula": "MgCrSF5", "space_group": "P-1", "property": "dielectric response", "method": {"name": "r²SCAN+U (U = 1 eV on Cr) finite displacements for the vibrations and the Born charges, by forces and Berry phases, and HSE06 perturbation theory for the electronic permittivity, at 0 K, in its magnetic order and averaged over that order's domains", "program": "dft", "known_error": "In our tests of this method on magnetic insulators in which HSE06 gave a value, most of them with a U, the electronic permittivity was typically 5% from the measured one (12 crystals, whose mean errors reached 10%), and the static one typically 7% (15, many measured at room temperature, whose mean errors reached 21%)."}, "notes": ["Perturbation theory here doesn't take r²SCAN with spin, so the electronic permittivity is HSE06's, on the same structure.", "The indices and the reflectance, at normal incidence, hold well below the gap and above the vibrations, and the polarisability is by Clausius and Mossotti's relation. A single permittivity is a mean over directions, and the single index and the reflectance follow from the mean electronic permittivity. The principal indices are listed lowest first, and the birefringence is their spread.", "Tensors have x along a and y in the plane of a and b, and a Born tensor is that of the atom at its site's listed position, with a row for each direction of the field. An element's sites are numbered in the structure's order.", "The listed frequencies are harmonic, at Γ and transverse, with each degenerate set given once. Stability away from Γ wasn't calculated.", "The remaining notes are on the crystal's structure and ground state.", "In our tests on five chlorides and bromides, the gap in r²SCAN with a U was up to 1.5 eV too narrow. We have tested no fluoride, whose gap may be several eV too narrow.", "r²SCAN+U can choose the wrong magnetic order, or give one to a crystal that really has none."], "caution": "Some of these results are doubtful; see the notes after them.", "values": {"static_permittivity": null, "electronic_permittivity": 2.96, "ionic_permittivity": null, "refractive_index": 1.72, "principal_refractive_indices": [1.534, 1.64, 1.96], "birefringence": 0.425, "reflectance_below_the_gap": 0.07, "electronic_polarisability_Å3_per_formula_unit": 10.3, "static_permittivity_tensor": null, "electronic_permittivity_tensor": [[3.79, -0.19, -0.15], [-0.19, 2.44, 0.15], [-0.15, 0.15, 2.66]], "born_charges_e": [{"site": "Mg", "mean": 2.31, "tensor": [[2.21, 0.04, -0.25], [0.01, 2.33, 0.46], [-0.04, 0.2, 2.4]]}, {"site": "Cr1", "mean": 2.9, "tensor": [[3.63, 0.68, 0.2], [-0.43, 2.16, -0.13], [0.05, -0.3, 2.91]]}, {"site": "Cr2", "mean": 3.28, "tensor": [[3.19, 0.02, 0.21], [-0.06, 2.98, -0.47], [0.09, -0.15, 3.66]]}, {"site": "S", "mean": 0.46, "tensor": [[-0.51, -0.64, -0.65], [-0.17, 0.45, 0.56], [-0.17, 0.18, 1.44]]}, {"site": "F1", "mean": -1.11, "tensor": [[-1.06, 0.36, 0.13], [0.39, -1.52, -0.05], [0.06, 0, -0.74]]}, {"site": "F2", "mean": -1.15, "tensor": [[-0.59, -0.02, 0.12], [0.02, -0.73, 0.7], [0.08, 0.68, -2.12]]}, {"site": "F3", "mean": -1.05, "tensor": [[-0.89, 0.08, -0.01], [0.08, -1.17, -0.49], [0.04, -0.48, -1.1]]}, {"site": "F4", "mean": -1.13, "tensor": [[-1.43, -0.38, -0.34], [-0.34, -1.02, 0.03], [-0.32, -0.07, -0.94]]}, {"site": "F5", "mean": -1.42, "tensor": [[-1.13, 0.2, 0.8], [0.25, -0.92, -0.9], [0.29, -0.3, -2.22]]}], "infrared_active_frequencies_cm-1": [82, 100, 121, 151, 166, 176, 189, 218, 237, 243, 247, 275, 293, 300, 327, 365, 372, 416, 448, 462, 472, 508, 518, 550], "permittivity_that_each_adds": null, "other_optical_frequencies_cm-1": [133, 144, 163, 179, 183, 198, 235, 252, 281, 294, 309, 320, 336, 380, 400, 456, 476, 504, 541, 596, 713], "highest_polar_longitudinal_frequency_cm-1": 650}, "structure": {"cell": {"a": 5.456, "b": 6.394, "c": 7.351, "alpha": 109.01, "beta": 92.08, "gamma": 114}, "sites": [["Mg", "2i", 0.2886, 0.5563, 0.4111], ["Cr", "1a", 0, 0, 0], ["Cr", "1b", 0, 0, 0.5], ["S", "2i", 0.4837, 0.1446, 0.0101], ["F", "2i", 0.0249, 0.7036, 0.4921], ["F", "2i", 0.0457, 0.9306, 0.2322], ["F", "2i", 0.0734, 0.3323, 0.1485], ["F", "2i", 0.3855, 0.1638, 0.6035], ["F", "2i", 0.4907, 0.632, 0.6653]], "relaxed_in": "r²SCAN+U (U = 1 eV on Cr)", "starting_structure": "a calculated one from the Alexandria database"}, "ground_state": {"method": "r²SCAN+U", "program": "dft", "energy_above_hull_meV_per_atom": 186, "magnetic_order": "antiferromagnetic"}, "notes_on_the_results": {"notes": ["The static permittivity is too unsure to count as a result. It rests on a soft polar vibration, at about 82 cm⁻¹, which may need a finer k-mesh than this calculation has. As calculated, the static permittivity would be principal values of 5.17, 5.94 and 30.6, with a mean of 13.9. The polar vibrations' mean frequency, weighted by what each adds and taken over inverse squares, is only roughly 94 cm⁻¹.", "The lowest optical vibration's kinetic energy is 50% S and 44% F, and the highest one's 100% S.", "Where the gap without exact exchange is narrow or closed, as it is here, HSE06's electronic permittivity can be far off.", "The structure's symmetry forbids piezoelectricity.", "For comparison, the crystal was relaxed again and calculated wholly in PBEsol, with a U of 2.8 eV on Cr. Its volume there is 0.3% larger. Its gap on the k-mesh is then 1.09 eV. That gives a mean electronic permittivity of 3.57 and no firm static one, with the lowest vibration at 86 cm⁻¹. That relaxation, and any run in PBEsol with phonons or Berry phases, count in this record's times, but not in its values.", "The remaining notes are on the crystal's structure and ground state.", "The crystal's relaxation began in space group P1 with 16 atoms in the primitive cell, and ended within 0.03 Å of the higher symmetry of space group P-1."]}, "run_times": {"this_property": ["r²SCAN+U finite-difference Γ-point phonons with their ground state (32 atoms, 60 k-points, spin-polarised): 22 min on 16 vCPUs (AMD EPYC).", "r²SCAN+U single point with Berry-phase polarisation, 97 runs (32 atoms, 120 k-points, spin-polarised): 53 s to 4.0 min each on 16 vCPUs (AMD EPYC), summing to 2.8 h.", "HSE06 single point (32 atoms, 18 k-points, spin-polarised): 68 s on 16 vCPUs (AMD EPYC).", "HSE06 DFPT permittivity and Born charges with their ground state (32 atoms, 18 k-points, further k-points of its own for the field's response, spin-polarised): 19 min on 32 vCPUs (AMD EPYC).", "PBEsol+U single point (32 atoms, 24 k-points, spin-polarised): 13 s on 16 vCPUs (AMD EPYC).", "PBEsol+U relaxation, 2 runs (32 atoms, spin-polarised): 33 s (24 k-points, 7 steps) and 46 s (90 k-points, 2 steps) on 16 vCPUs (AMD EPYC).", "PBEsol+U single point with band energies, 3 runs (32 atoms, 90 k-points, spin-polarised): from 52 s (bands at 30 k-points) to 2.0 min (bands at 118 k-points) on 16 vCPUs (AMD EPYC), summing to 4.4 min.", "PBEsol+U DFPT Γ-point phonons, permittivity and Born charges with their ground state (32 atoms, 60 k-points, further k-points of its own for the field's response, spin-polarised): 5.5 min on 16 vCPUs (AMD EPYC).", "Together these used 64 vCPU-hours."]}}